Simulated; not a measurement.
{"formula": "Rb2Ti(IO3)6", "space_group": "R-3", "property": "effective masses", "method": {"name": "r²SCAN without spin–orbit coupling or phonons, as the bare bands' conductivity masses, averaged over each edge's carriers at 300 K", "program": "The DFT code and BoltzTraP2 26.3.1"}, "notes": ["A carrier's mass is the harmonic mean over directions.", "The distance to the next band is the least at one k-point, among the states within 0.1 eV of the edge.", "Spin–orbit coupling on its heavy atoms can change the masses markedly.", "Coordinates of k are in the reciprocal axes of the conventional cell.", "The remaining notes are on the crystal's structure and ground state.", "In a wide-gap oxide of Ti, V, Nb, Ta, Mo or W, the gap in r²SCAN is typically 0 to 15% below the measured edge of absorption, by our tests."], "caution": "Some of these results are doubtful; see the notes after them.", "values": {"electron_mass_mₑ": 4.1, "electron_masses_by_direction_mₑ": {"in the ab plane": 3.5, "along c": 6.3}, "electron_density_of_states_mass_mₑ": 6.8, "effective_density_of_conduction_states_at_300_K_per_cm3": 4.4e+20, "conduction_bottom_at": "zone-boundary point k = (0.5, 0.5, 0)", "distance_to_the_next_conduction_band_eV": 0.0, "hole_mass_mₑ": 5.7, "hole_masses_by_direction_mₑ": {"in the ab plane": 7.2, "along c": 4.0}, "hole_density_of_states_mass_mₑ": 5.5, "effective_density_of_valence_states_at_300_K_per_cm3": 3.2e+20, "valence_top_at": "Γ", "distance_to_the_next_valence_band_eV": 0.13}, "structure": {"cell": {"a": 11.476, "c": 11.471}, "sites": [["Rb", "6c", 0, 0, 0.3316], ["Ti", "3a", 0, 0, 0], ["I", "18f", 0.0194, 0.4035, 0.7761], ["O", "18f", 0.0443, 0.5736, 0.3612], ["O", "18f", 0.0569, 0.1542, 0.1037], ["O", "18f", 0.0634, 0.5408, 0.1235]], "relaxed_in": "r²SCAN", "starting_structure": "a measured one from the Crystallography Open Database"}, "ground_state": {"method": "r²SCAN", "program": "dft", "energy_above_hull_meV_per_atom": 0, "magnetic_order": "none"}, "notes_on_the_results": {"on_the_method": {"known_error": "We have no test on bands as narrow as its electrons' and holes', whose masses depend strongly on the functional, and whose real carriers often hop as small polarons."}}, "run_times": {"this_property": ["r²SCAN single point with band energies, 5 runs (27 atoms, 3×3×3 k-mesh): from 8 s (bands at 26 k-points) to 39 s (bands at 320 k-points) on 16 vCPUs (AMD EPYC), summing to 2.0 min.", "BoltzTraP2, band interpolation and Boltzmann transport (27 atoms, 9 bands, 274 irreducible k-points): 4 s on 4 vCPUs (AMD EPYC).", "Together these used 33 vCPU-minutes."]}}